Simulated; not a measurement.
{"material": "amorphous SiO₂/largely crystalline HfO₂ with an oxide layer of 75% Nb and 25% Dy", "family": "dipole layers between amorphous silica and largely crystalline hafnia", "design": {"dopant": "Dy", "codopant": "Nb", "share": 75}, "added_cations_1e14_per_cm2": {"Dy": 1.81, "Nb": 5.44}, "method": "Learned potentials made this structure. NEP89 quenched the two films, and PET-MAD relaxed them, and then, with every mass set to 25 u, melted the middle of the stack at 5000 K, held it at 3200 K for 4.5 ps, cooled it to 1400 K in 9 ps and then to 100 K, and relaxed it. r²SCAN in our DFT code at 500 eV (PAW, Γ point, dipole correction) then relaxed it for up to 12 steps, towards 0.12 eV/Å. Atoms tagged 0 stayed where the potentials put them, and those tagged 2 moved as one body. The undoped stacks' and crystalline oxides' values were calculated beforehand in our DFT code, with the same PAW files. A threshold shift is the vacuum step of a blank, which is the same stack with a layer of HfO₂, less this stack's. The learned potential is poor for open 4f shells, so it melted Y in place of Dy, and only the DFT relaxation tells the two apart. There Dy is trivalent, with its 4f electrons held in the core, so their levels are left out of the gap.", "check_against_measurements": "This method missed its check: for six elements, differences between mean shifts were 0.32 V off, where 0.25 was allowed and predicting no change gives 0.44. That supports a large change's direction, and not its size. The other quantities are unchecked. Measured with Dy alone, in other stacks: about −0.25 V from a 1 nm cap, of which an unknown share reached the interface (Van Elshocht et al., Journal of Vacuum Science and Technology B 27, 209, 2009). No measured shift was compared for Nb.", "limits": "There is no silicon channel, gate metal or fixed charge, and the layer was put at the interface by hand. The potentials have no explicit long-range electrostatics. PET-MAD's energies favour large dipoles more than r²SCAN's do, so it probably exaggerates differences between layers. The slab's free faces can set its gap. The melt's height is fixed by an assumed volume for each oxide, which the added thickness mostly repeats.", "note": "This is one small glass. Its step scatters from glass to glass by 0.6 to 1.2 V, depending on the layer, so only the mean of many is a prediction. A state's shares are as our DFT code divides it among the atoms, and another division would give other shares.", "caution": "Some of these results are doubtful; see the notes after them.", "zero_of_the_shifts": "The blank only adds HfO₂ to HfO₂, which should shift nothing, yet its vacuum step lies 0.26 ± 0.05 V from that of the stack with no layer, for an unknown cause. So the zero of these shifts is unsure by about that much, and those from the blank were mostly more negative than the measured ones. This layer's mean shift is negative from the blank and positive from the stack with no layer, so the calculation doesn't show which way it moves a threshold.", "threshold_shift_of_all_cells_V": {"mean": -0.151, "standard_error": 0.07, "cells": 128, "mean_from_the_stack_with_no_layer": 0.113}, "r2SCAN": {"vacuum_step_hafnia_less_silica_eV": -3.046, "slab_gap_eV": 1.762, "highest_filled_state_shares": {"O": 0.95, "Si": 0.04, "Hf": 0.0, "Nb": 0.0, "Dy": 0.01}, "lowest_empty_state_shares": {"O": 0.31, "Si": 0.0, "Hf": 0.05, "Nb": 0.64, "Dy": 0.0}, "threshold_shift_V": 1.632, "largest_force_left_eV_per_angstrom": 0.103, "dopants": {"Dy": {"effective_coordination_number": 5.23, "oxygen_bond_angstrom": 2.255, "share_of_its_oxygens_on_Si": 0.42, "share_of_its_oxygens_on_Hf": 0.42}, "Nb": {"effective_coordination_number": 4.55, "oxygen_bond_angstrom": 1.911, "share_of_its_oxygens_on_Si": 0.15, "share_of_its_oxygens_on_Hf": 0.62}}, "Si_O_Si_bridges": 44, "oxygens_on_one_Si": 8, "O_O_bonds": 0}, "structure_from_the_learned_potentials": {"cell_angstrom": [10.5, 10.5, 30.0], "elements": "O O O O O Si Si O Si Si Si O Si Si O O O Si O Si Si O O Si Si Si O O O O O Si O O O O O O O O Si O O O Si O O O O O O O O Si O O O Si Si O Si Si Si O Si O Si O O O O O Hf O O O Hf O Hf O O O O O O O Hf O O O Hf Hf O O O O Hf O O O O O O Hf Hf O Hf O Hf O O Hf O O Hf Hf O O Hf O Hf O Hf O Hf O Hf O O Hf O Hf O O Hf O O O O O O O Hf Hf Nb O Dy O O O O Dy Nb O O O O O O O O O Nb O Nb O Nb O O Nb", "tags": "10101100000011110010110100110001001100111010000101011100101101001011011021122222121211221221222121211111111222211122211221121112221212122121121111111111111111111111111111", "positions_angstrom": [[10.078, 7.462, 10.608], [6.463, 9.793, 5.4], [8.704, 6.616, 12.407], [7.145, 3.904, 5.78], [4.41, 5.58, 11.812], [9.328, 0.846, 9.172], [5.062, 9.721, 6.238], [4.737, 3.018, 6.324], [2.286, 0.317, 6.317], [1.471, 7.931, 7.586], [6.609, 5.971, 8.673], [3.157, 4.156, 8.054], [1.568, 7.122, 14.482], [9.765, 6.038, 11.332], [1.378, 8.33, 9.119], [1.352, 6.129, 17.191], [5.326, 6.929, 8.298], [5.747, 4.28, 6.515], [2.252, 7.536, 13.028], [3.699, 2.698, 7.513], [0.404, 8.795, 10.29], [5.52, 3.426, 10.784], [3.79, 0.089, 5.681], [5.763, 4.93, 11.362], [8.681, 3.822, 6.348], [6.807, 9.943, 8.667], [9.929, 10.05, 9.939], [4.025, 8.536, 11.22], [4.597, 8.189, 6.128], [6.177, 4.528, 8.066], [0.676, 4.201, 8.692], [4.26, 2.53, 10.279], [8.748, 3.639, 7.968], [8.982, 10.395, 5.46], [10.496, 7.582, 14.743], [6.626, 5.801, 10.259], [1.889, 9.407, 7.029], [8.011, 6.479, 7.952], [9.715, 2.257, 9.894], [7.688, 0.729, 9.147], [2.167, 4.484, 9.298], [4.516, 2.015, 8.732], [8.316, 9.28, 16.275], [9.978, 0.842, 7.677], [9.97, 1.032, 6.061], [5.452, 10.163, 7.777], [8.366, 7.775, 5.638], [2.809, 3.358, 10.424], [2.732, 6.909, 7.334], [1.397, 9.337, 11.455], [0.962, 0.732, 5.453], [3.294, 10.112, 13.116], [4.069, 1.31, 11.304], [2.758, 8.89, 12.187], [9.45, 2.54, 5.701], [2.49, 1.681, 7.191], [6.291, 7.673, 12.267], [7.912, 9.303, 5.979], [5.63, 8.842, 11.395], [6.393, 9.07, 9.976], [9.066, 6.73, 6.692], [7.222, 6.558, 12.935], [4.341, 6.862, 6.989], [4.889, 5.607, 6.084], [4.527, 0.615, 12.697], [9.337, 5.275, 6.01], [9.716, 3.768, 9.256], [5.796, 10.181, 12.309], [0.046, 7.358, 7.022], [2.177, 5.805, 10.136], [9.201, 4.927, 10.256], [7.828, 9.237, 7.612], [9.617, 9.379, 23.06], [9.366, 9.366, 20.974], [2.496, 7.954, 15.527], [0.23, 0.629, 22.781], [6.949, 7.629, 24.151], [5.797, 2.379, 24.591], [4.358, 2.377, 23.071], [2.989, 9.371, 24.533], [1.503, 2.188, 17.368], [0.545, 5.88, 24.596], [6.419, 0.378, 18.402], [5.798, 5.882, 24.591], [6.791, 2.241, 20.372], [9.304, 2.358, 20.753], [6.949, 4.13, 24.156], [2.988, 5.874, 24.544], [1.504, 9.362, 20.723], [0.231, 4.127, 22.784], [9.614, 2.379, 23.063], [7.924, 7.647, 20.406], [2.952, 0.628, 22.586], [5.478, 4.127, 22.775], [2.989, 2.37, 24.549], [8.94, 10.256, 18.799], [9.616, 5.879, 23.059], [1.335, 4.246, 18.762], [0.546, 2.376, 24.6], [4.125, 5.821, 20.94], [6.759, 9.436, 20.621], [0.894, 9.711, 17.397], [6.435, 7.674, 18.847], [5.184, 2.432, 19.088], [0.151, 5.955, 19.151], [6.832, 5.852, 20.563], [1.544, 4.262, 16.343], [5.479, 7.625, 22.765], [4.36, 5.875, 23.07], [2.955, 7.615, 22.585], [8.236, 2.383, 24.528], [5.164, 9.272, 19.157], [0.769, 0.682, 19.403], [10.216, 3.884, 16.01], [1.697, 7.624, 24.17], [1.696, 4.124, 24.176], [8.205, 4.129, 22.572], [6.217, 4.071, 15.52], [5.322, 5.838, 19.144], [8.205, 0.633, 22.571], [6.946, 0.63, 24.154], [9.347, 5.884, 20.872], [2.481, 0.776, 20.602], [8.236, 9.38, 24.521], [2.707, 4.182, 20.481], [2.967, 0.67, 15.612], [7.987, 0.536, 20.467], [2.953, 4.117, 22.592], [0.546, 9.377, 24.598], [4.362, 9.376, 23.062], [4.054, 9.413, 20.874], [1.698, 0.625, 24.172], [3.243, 3.586, 15.384], [0.233, 7.63, 22.776], [7.948, 4.095, 20.369], [5.798, 9.379, 24.584], [8.237, 5.883, 24.523], [1.502, 2.57, 20.669], [8.207, 7.627, 22.569], [4.234, 6.199, 17.159], [4.065, 4.135, 18.994], [5.476, 0.629, 22.769], [0.135, 2.592, 18.985], [2.644, 7.645, 20.615], [7.905, 0.485, 17.145], [9.302, 4.328, 18.849], [8.165, 3.859, 16.675], [7.38, 1.62, 15.867], [6.709, 5.042, 12.705], [3.697, 9.257, 17.563], [4.954, 1.704, 13.805], [2.426, 5.16, 12.217], [2.897, 7.41, 17.286], [0.35, 5.302, 12.2], [1.774, 5.534, 14.595], [4.934, 2.145, 17.117], [4.051, 2.384, 20.921], [3.978, 7.494, 19.168], [7.388, 7.02, 14.511], [1.526, 5.906, 20.673], [6.593, 4.135, 18.659], [9.438, 7.68, 19.0], [0.162, 9.32, 19.196], [8.714, 6.216, 16.767], [8.798, 7.548, 15.596], [3.649, 0.839, 18.944], [4.916, 2.815, 15.392], [1.442, 7.738, 18.914], [8.952, 1.988, 17.811], [2.414, 0.457, 17.209]]}, "structure_after_r2SCAN": {"cell_angstrom": [10.5, 10.5, 30.0], "elements": "O O O O O Si Si O Si Si Si O Si Si O O O Si O Si Si O O Si Si Si O O O O O Si O O O O O O O O Si O O O Si O O O O O O O O Si O O O Si Si O Si Si Si O Si O Si O O O O O Hf O O O Hf O Hf O O O O O O O Hf O O O Hf Hf O O O O Hf O O O O O O Hf Hf O Hf O Hf O O Hf O O Hf Hf O O Hf O Hf O Hf O Hf O Hf O O Hf O Hf O O Hf O O O O O O O Hf Hf Nb O Dy O O O O Dy Nb O O O O O O O O O Nb O Nb O Nb O O Nb", "tags": "10101100000011110010110100110001001100111010000101011100101101001011011021122222121211221221222121211111111222211122211221121112221212122121121111111111111111111111111111", "positions_angstrom": [[10.074, 7.473, 10.636], [6.463, 9.793, 5.4], [8.734, 6.574, 12.45], [7.145, 3.904, 5.78], [4.429, 5.637, 11.837], [9.344, 0.836, 9.176], [5.062, 9.721, 6.238], [4.737, 3.018, 6.324], [2.286, 0.317, 6.317], [1.471, 7.931, 7.586], [6.609, 5.971, 8.673], [3.157, 4.156, 8.054], [1.768, 7.019, 14.521], [9.806, 6.042, 11.358], [1.384, 8.311, 9.126], [1.726, 5.976, 17.276], [5.326, 6.929, 8.298], [5.747, 4.28, 6.515], [2.376, 7.49, 13.072], [3.699, 2.698, 7.513], [0.428, 8.786, 10.304], [5.488, 3.45, 10.808], [3.79, 0.089, 5.681], [5.763, 4.957, 11.375], [8.681, 3.822, 6.348], [6.807, 9.943, 8.667], [9.975, 10.061, 9.964], [4.073, 8.505, 11.216], [4.597, 8.189, 6.128], [6.177, 4.528, 8.066], [0.676, 4.201, 8.692], [4.263, 2.525, 10.279], [8.748, 3.639, 7.968], [8.982, 10.395, 5.46], [10.699, 7.465, 14.813], [6.638, 5.794, 10.263], [1.889, 9.407, 7.029], [8.011, 6.479, 7.952], [9.729, 2.252, 9.896], [7.7, 0.714, 9.17], [2.162, 4.472, 9.286], [4.516, 2.015, 8.732], [8.591, 9.145, 16.327], [9.978, 0.842, 7.677], [9.97, 1.032, 6.061], [5.452, 10.163, 7.777], [8.366, 7.775, 5.638], [2.799, 3.332, 10.417], [2.732, 6.909, 7.334], [1.441, 9.268, 11.486], [0.962, 0.732, 5.453], [3.358, 10.081, 13.115], [4.085, 1.328, 11.337], [2.819, 8.841, 12.198], [9.45, 2.54, 5.701], [2.49, 1.681, 7.191], [6.351, 7.674, 12.289], [7.912, 9.303, 5.979], [5.677, 8.807, 11.376], [6.42, 9.028, 9.954], [9.066, 6.73, 6.692], [7.25, 6.541, 12.97], [4.341, 6.862, 6.989], [4.889, 5.607, 6.084], [4.591, 0.583, 12.687], [9.337, 5.275, 6.01], [9.718, 3.761, 9.257], [5.849, 10.165, 12.256], [0.046, 7.358, 7.022], [2.186, 5.776, 10.151], [9.251, 4.903, 10.307], [7.828, 9.237, 7.612], [9.957, 9.249, 23.134], [9.705, 9.241, 21.048], [2.737, 7.796, 15.585], [0.57, 0.499, 22.854], [7.289, 7.498, 24.225], [6.137, 2.249, 24.664], [4.698, 2.247, 23.144], [3.329, 9.24, 24.606], [1.874, 2.046, 17.455], [0.885, 5.749, 24.67], [6.744, 0.258, 18.488], [6.138, 5.752, 24.664], [7.132, 2.104, 20.433], [9.647, 2.23, 20.822], [7.29, 4.0, 24.23], [3.328, 5.744, 24.618], [1.837, 9.217, 20.786], [0.571, 3.997, 22.857], [9.955, 2.249, 23.137], [8.275, 7.523, 20.471], [3.292, 0.497, 22.659], [5.818, 3.997, 22.848], [3.329, 2.239, 24.623], [9.265, 10.089, 18.853], [9.956, 5.749, 23.133], [1.677, 4.113, 18.867], [0.886, 2.246, 24.674], [4.475, 5.693, 21.013], [7.104, 9.313, 20.696], [1.272, 9.615, 17.497], [6.79, 7.546, 18.935], [5.511, 2.292, 19.148], [0.509, 5.814, 19.243], [7.186, 5.708, 20.62], [1.862, 4.165, 16.355], [5.819, 7.495, 22.839], [4.7, 5.745, 23.144], [3.295, 7.485, 22.658], [8.576, 2.253, 24.602], [5.511, 9.14, 19.242], [1.074, 0.561, 19.516], [10.535, 3.726, 16.159], [2.038, 7.494, 24.243], [2.036, 3.994, 24.25], [8.545, 3.999, 22.645], [6.528, 3.898, 15.57], [5.67, 5.706, 19.215], [8.545, 0.503, 22.645], [7.286, 0.5, 24.227], [9.698, 5.75, 20.95], [2.802, 0.642, 20.681], [8.577, 9.25, 24.595], [3.048, 4.045, 20.552], [3.282, 0.519, 15.64], [8.344, 0.406, 20.524], [3.293, 3.987, 22.666], [0.887, 9.247, 24.671], [4.702, 9.245, 23.136], [4.396, 9.265, 20.959], [2.038, 0.495, 24.245], [3.59, 3.501, 15.461], [0.573, 7.5, 22.849], [8.293, 3.949, 20.427], [6.138, 9.249, 24.657], [8.577, 5.753, 24.597], [1.848, 2.442, 20.739], [8.548, 7.497, 22.642], [4.608, 6.109, 17.202], [4.408, 4.008, 19.064], [5.816, 0.499, 22.842], [0.478, 2.458, 19.017], [2.996, 7.515, 20.678], [8.208, 0.344, 17.207], [9.63, 4.208, 18.914], [8.46, 3.734, 16.762], [7.601, 1.466, 15.96], [6.705, 5.036, 12.727], [4.058, 9.123, 17.601], [5.097, 1.63, 13.812], [2.469, 5.038, 12.172], [3.249, 7.286, 17.323], [0.416, 5.388, 12.269], [1.977, 5.421, 14.628], [5.152, 1.971, 17.187], [4.395, 2.255, 20.994], [4.332, 7.361, 19.234], [7.457, 6.994, 14.552], [1.877, 5.78, 20.762], [6.934, 3.983, 18.715], [9.792, 7.533, 19.074], [0.514, 9.19, 19.239], [8.902, 6.072, 16.729], [8.959, 7.421, 15.574], [3.997, 0.668, 19.055], [5.222, 2.658, 15.446], [1.798, 7.602, 18.972], [9.266, 1.845, 17.873], [2.811, 0.345, 17.26]]}, "notes_on_the_results": {"known_limit": "Where our DFT code holds a lanthanide's 4f shell in the core, it uses pslibrary's PAW files with an added f projector. That projector was set by agreement with VASP, so a repeat in VASP isn't wholly independent. "}, "run_times": ["melt and quench of 2 cells with the learned potential PET-MAD, 64 runs (170 atoms): 2,602 to 6,623 s each on 4 vCPUs (AMD EPYC, Intel Xeon).", "r²SCAN relaxation in our DFT code, 128 runs (170 atoms): 112 to 731 s each on 16 vCPUs (AMD EPYC, Intel Xeon).", "HSE06 single point in our DFT code, 4 runs (170 atoms): 587 to 910 s each on 16 vCPUs (AMD EPYC, Intel Xeon)."]}